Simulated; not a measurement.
{"formula": "AgAlCl4", "space_group": "I-4", "property": "Bader charges", "method": {"name": "r²SCAN+rVV10, with Bader's analysis of the density", "program": "our DFT code", "known_error": "In our tests on over 100 crystals, our DFT code's and VASP's mean charges of an element differed by 0.01 e in the median, and by about 0.3 e at most, in perchlorates, where our DFT code's match a calculation with all the electrons."}, "notes": ["A Bader charge is not an oxidation state: in a salt it's usually smaller, and in an alloy it also counts how the atoms share the space.", "Our own script averages the atoms' charges, and gives any maximum of the density on a bond between two like atoms of a non-metal or metalloid to those atoms.", "The remaining notes are on the crystal's structure and ground state.", "r²SCAN+rVV10 puts Cu's and Ag's filled d levels too high, so such a compound's gap is typically 1 to 2 eV too narrow, and can close."], "structure": {"cell": {"a": 5.56, "c": 10.304}, "sites": [["Ag", "2a", 0, 0, 0], ["Al", "2c", 0, 0.5, 0.25], ["Cl", "8g", 0.1994, 0.2487, 0.3664]], "relaxed_in": "r²SCAN+rVV10", "starting_structure": "a calculated one, made by putting other elements into a structure from the Materials Project or the Crystallography Open Database and relaxing it with the learned potential PET-OMat"}, "values": {"mean_charges_e": {"Ag": 0.6, "Al": 2.46, "Cl": -0.76}, "mean_basin_volumes_Å3": {"Ag": 23.5, "Al": 4.5, "Cl": 32.8}}, "ground_state": {"method": "r²SCAN+rVV10", "program": "our DFT code", "energy_above_hull_meV_per_atom": 14, "magnetic_order": "none"}, "notes_on_the_results": {"notes": ["The remaining notes are on the crystal's structure and ground state.", "The crystal lies 14 meV per atom above another structure of this formula, one from our own calculations in space group P2_1/c."]}, "run_times": {"this_property": ["Our DFT code, r²SCAN+rVV10 single point with Bader charges (6 atoms, 245 k-points): 29 s on 4 vCPUs (Intel Xeon)."]}}